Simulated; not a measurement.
{"formula": "SrLa2S2F4", "space_group": "I4/mmm", "property": "point defect", "of": {"defect": "S on F's site"}, "method": {"name": "DD-RSH-CAM supercell at one k-point, with the atoms held where r²SCAN left them after a search in PBEsol, and corrected for its size", "program": "VASP 6.6.1, with our DFT code for the band gap and the permittivities, and pydefect 0.10.1 for the correction"}, "notes": ["Charges from +1 to −1 were calculated, in a supercell of 81 atoms whose images lie 12.2 Å apart. There, at one mean-value k-point, away from Γ, VASP relaxed nine defect structures with PBEsol, and then, with r²SCAN, the best at each charge that the defect held. A relaxation stops, often at its first step in the second functional, once it is predicted to gain under 4 meV more in the first or 8 meV in the second, and that gain is counted. One that runs out of steps may have up to 50 meV left. The size correction (after Kumagai and Oba) uses a static permittivity of 11.3 to 14.9 by axis.", "VASP then ran DD-RSH-CAM on four of the defect's structures and on the perfect cell, with the atoms held. Those are the states that were stable in r²SCAN or might become so, and the hybrid hasn't tested any other charge. The valence-band top is the perfect cell's highest level, moved by r²SCAN's step from its k-point to the true top, and the gap of 3.5 eV is DD-RSH-CAM's by our DFT code. DD-RSH-CAM's share of exact exchange falls from 100% at short range to 24% at long range, which is the inverse of the crystal's electronic permittivity, and is half way between at 0.4 Å.", "Only the nearest neighbours are listed, so longer bonds may be left out.", "In our tests on seven alkali halides, DD-RSH-CAM's gap was within 0.45 eV of the measured one in five, and 0.8 and 1.3 eV too wide in the two fluorides. So this gap may be too wide, and levels may lie nearer one edge or both than is given.", "The remaining notes are on the crystal's structure and ground state.", "The gap in r²SCAN is typically 20 to 30% too narrow, by our tests."], "caution": "Some of these results are doubtful; see the notes after them.", "structure": {"cell": {"a": 4.062, "c": 19.747}, "sites": [["Sr", "2a", 0, 0, 0], ["La", "4e", 0, 0, 0.345], ["S", "4e", 0, 0, 0.1966], ["F", "8g", 0, 0.5, 0.0726]], "relaxed_in": "r²SCAN", "starting_structure": "a calculated one, made by putting other elements into a structure from the Materials Project or the Crystallography Open Database and relaxing it with the learned potential PET-OMat"}, "values": {"host_band_gap_eV": 3.54, "stable_charges": [1, -1], "transition_levels": [{"charges": "+1/-1", "above_valence_band_eV": 1.72, "below_conduction_band_eV": 1.82}]}, "ground_state": {"method": "r²SCAN", "program": "our DFT code", "energy_above_hull_meV_per_atom": 1, "magnetic_order": "none"}, "notes_on_the_results": {"notes": ["As the Fermi level rises through the gap, the defect's charge goes from +1 to −1. (+1/−1) lies 1.72 eV above the valence-band top and 1.82 eV below the conduction-band bottom. It takes more than one electron at once (negative U), and there the charge 0 lies 0.33 eV higher.", "Counting from the valence-band top, the study from r²SCAN's energies, in HSE06's gap of 2.7 eV, has (+1/0) unsettled at 0.96 eV; (0/−1) at 1.26 eV. That puts (0/−1) 1.48 eV below HSE06's conduction-band bottom. That study's energy at a charge of 0 isn't plain r²SCAN's, whose self-interaction tends to spread a carrier. The trapped hole's energy is taken from its orbital, as calculated in the same structure without that carrier.", "At a charge of −1, it has 2 Sr at 2.69 Å, 2 La at 2.70 Å and 5 F at 3.00 to 3.12 Å, where F had 2 Sr at 2.49 Å, 2 La at 2.60 Å and 5 F at 2.87 Å. At a charge of +1, it has 1 S at 2.07 Å, 2 La at 2.77 Å and 2 F at 2.95 Å, where F had 2 Sr at 2.49 Å, 2 La at 2.60 Å and 5 F at 2.87 Å (of which 2 Sr are now 2.75 to 3.16 Å away and 3 F are now 3.23 to 3.29 Å away), and lies 0.7 Å off the site.", "With self-interaction taken out, the study in r²SCAN traps a hole 1.26 eV from the valence-band top, at a charge of 0. Methods can differ by half an eV or more on such a carrier, even on one structure.", "Much of the conduction-band bottom lies on La, whose 4f levels r²SCAN misplaces, so the defect's levels are less sure than usual."], "on_the_method": {"known_error": "This sort of defect wasn't checked systematically, but donors' levels deeper than 0.1 eV were 0.4 eV from measured ones on average, and anion vacancies' 0.2 eV."}}, "run_times": {"this_property": ["Our DFT code, r²SCAN DFPT permittivity and Born charges with their ground state (9 atoms, 100 k-points, further k-points of its own for the field's response): 11 s on 16 vCPUs (AMD EPYC).", "Our DFT code, RPA@r²SCAN dielectric matrix at one q-point with its ground state (9 atoms, 9 k-points, 679 empty bands, 150 eV screening cutoff): 14 s on 16 vCPUs (Intel Xeon).", "Our DFT code, DD-RSH-CAM single point (9 atoms, 64 k-points): 7.1 min on 16 vCPUs (Intel Xeon).", "Our DFT code, DD-RSH-CAM's screened stand-in single point with band energies (9 atoms, 64 k-points, bands at 1 k-point): 6.8 min on 16 vCPUs (Intel Xeon).", "Our DFT code, r²SCAN single point (9 atoms, 64 k-points): 6 s on 4 vCPUs (Intel Xeon).", "Our DFT code, HSE06 single point with band energies (9 atoms, 64 k-points, bands at 1 k-point): 9.2 min on 16 vCPUs (Intel Xeon).", "Our DFT code, r²SCAN single point with band energies (9 atoms, 147 k-points, bands at 4 k-points): 8 s on 4 vCPUs (Intel Xeon).", "Our DFT code, r²SCAN DFPT Γ-point phonons, permittivity and Born charges with their ground state (9 atoms, 100 k-points, further k-points of its own for the field's response): 20 s on 16 vCPUs (AMD EPYC).", "pydefect, finite-size charge corrections, 17 runs: 2 to 3 s each on 4 vCPUs, summing to 40 s.", "Its runs, timed or not, include those on the perfect crystal, and the semilocal search for the defect's structures."]}}